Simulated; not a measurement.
{"formula": "K3SnAs3", "space_group": "Cm", "property": "Bader charges", "method": {"name": "r²SCAN+rVV10, with Bader's analysis of the density", "program": "our DFT code", "known_error": "In our tests on over 100 crystals, our DFT code's and VASP's mean charges of an element differed by 0.01 e in the median, and by about 0.3 e at most, in perchlorates, where our DFT code's match a calculation with all the electrons."}, "notes": ["Sites are numbered by element in the order of the structure's list, and are given only where an element's atoms differ by 0.05 e or more.", "A Bader charge is not an oxidation state: in a salt it's usually smaller, and in an alloy it also counts how the atoms share the space.", "Our own script averages the atoms' charges, and gives any maximum of the density on a bond between two like atoms of a non-metal or metalloid to those atoms.", "Electrons between the atoms, as in an electride, count as an atom's unless the density has a maximum there.", "The values leave out spin–orbit coupling."], "structure": {"cell": {"a": 16.722, "b": 3.947, "c": 6.599, "beta": 96.52}, "sites": [["K", "2a", 0, 0, 0], ["K", "2a", 0.2893, 0, 0.7563], ["K", "2a", 0.5808, 0, 0.5071], ["Sn", "2a", 0.3728, 0, 0.2609], ["As", "2a", 0.2075, 0, 0.2534], ["As", "2a", 0.6653, 0, 0.0265], ["As", "2a", 0.9149, 0, 0.5202]], "relaxed_in": "r²SCAN+rVV10", "starting_structure": "a calculated one, made by putting other elements into a structure from the Materials Project or the Crystallography Open Database and relaxing it with the learned potential PET-OMat"}, "values": {"mean_charges_e": {"K": 0.75, "Sn": 0.19, "As": -0.81}, "charges_of_unlike_sites_e": {"As1": -0.49, "As2": -0.72, "As3": -1.22}, "mean_basin_volumes_Å3": {"K": 23.3, "Sn": 33.4, "As": 37.6}}, "ground_state": {"method": "r²SCAN+rVV10", "program": "our DFT code", "energy_above_hull_meV_per_atom": 56, "magnetic_order": "none"}, "run_times": {"this_property": ["Our DFT code, r²SCAN+rVV10 single point with Bader charges (7 atoms, 450 k-points): 14 s on 16 vCPUs (AMD EPYC)."]}}